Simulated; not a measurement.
{"formula": "Ca2FeNpO6", "space_group": "P-1", "property": "effective masses", "method": {"name": "r²SCAN+U without spin–orbit coupling or phonons, as the bare bands' conductivity masses, averaged over each edge's carriers at 300 K", "program": "The DFT code and BoltzTraP2 26.3.1"}, "notes": ["A carrier's mass is the harmonic mean over directions.", "The distance to the next band is the least at one k-point, among the states within 0.1 eV of the edge.", "A density-of-states mass is that of one band with both spins which would hold as many carriers.", "The moments are held in their order, which a real crystal may have lost at 300 K. Another order, even of nearly the same energy, can halve or double a heavy mass.", "Values are capped at 50 mₑ. A heavier mass is only rough, and the interpolation's noise can make it far too light.", "These masses can depend strongly on the U, and with the same U two codes differed by a quarter in one of our tests. Real carriers in such a crystal may hop as small polarons, which are left out.", "In reality an actinide's 5f bands are much changed by spin–orbit coupling and by correlation, which are left out, so the figures for any edge that is made of them are only a rough guide.", "Coordinates of k are in the reciprocal axes of the conventional cell.", "The remaining notes are on the crystal's structure and ground state.", "A partly filled 5f shell has several states in r²SCAN, and a calculation can end in one that is up to 0.1 eV per atom above the lowest, with another gap and another ranking of the magnetic orders.", "The ground state's moments on neptunium are the spins alone, without the orbital moments that spin–orbit coupling brings. The real moments on neptunium, and their order, may be quite different, or they may vanish.", "r²SCAN puts the filled 5f levels of neptunium too high and the empty ones too low, so the real gap may be much wider than r²SCAN's, as it was by 1.5 to 2 eV in our tests of three dioxides.", "With spin–orbit coupling a gap in r²SCAN+U is usually too narrow, so it needn't be nearer the real one than the gap without.", "r²SCAN+U can choose the wrong magnetic order, or give one to a crystal that really has none.", "With a U, an order of the d orbitals can distort a crystal far more than it really does."], "caution": "Some of these results are doubtful; see the notes after them.", "values": {"electron_mass_mₑ": 7.2, "electron_masses_by_direction_mₑ": {"at 8° from b": 5.3, "at 9° from [10−1]": 7.3, "at 25° from the normal to the ab plane": 11}, "electron_density_of_states_mass_mₑ": 6.2, "effective_density_of_conduction_states_at_300_K_per_cm3": 3.8e+20, "conduction_bottom_at": "zone-boundary point k = (0.5, 0, −0.5)", "distance_to_the_next_conduction_band_of_its_spin_eV": 0.03, "distance_to_the_conduction_bottom_of_the_other_spin_eV": 0.11, "hole_mass_mₑ": 4.8, "hole_masses_by_direction_mₑ": {"at 3° from [101]": 2.7, "at 3° from [110]": 4.1, "along [011]": "over 50"}, "hole_density_of_states_mass_mₑ": 5.9, "effective_density_of_valence_states_at_300_K_per_cm3": 3.6e+20, "valence_top_at": "near k = (0.26, −0.71, 0.24)", "distance_to_the_next_valence_band_of_its_spin_eV": 1.85, "distance_to_the_valence_top_of_the_other_spin_eV": 0.66}, "structure": {"cell": {"a": 5.605, "b": 5.66, "c": 5.684, "alpha": 91.38, "beta": 119.25, "gamma": 118.21}, "sites": [["Ca", "2i", 0.4934, 0.2158, 0.7559], ["Fe", "1a", 0, 0, 0], ["Np", "1g", 0, 0.5, 0.5], ["O", "2i", 0.1293, 0.8188, 0.822], ["O", "2i", 0.134, 0.8108, 0.3239], ["O", "2i", 0.4742, 0.6168, 0.7446]], "relaxed_in": "r²SCAN+U (U = 2.5 eV on Fe)", "starting_structure": "a calculated one from the Alexandria database"}, "ground_state": {"method": "r²SCAN+U", "program": "dft", "energy_above_hull_meV_per_atom": 67, "magnetic_order": "ferromagnetic"}, "notes_on_the_results": {"notes": ["Holes, whose edge lies at a point near k = (0.26, −0.71, 0.24): 2.66 mₑ at 3° from [101], 4.07 at 3° from [110] and 170 along [011], with a harmonic mean of 4.79. Their density-of-states mass, that of one band with both spins which would hold as many carriers as all their valleys do, is 5.90 mₑ. At the edge's own wavevector, the next band of its spin lies 2.02 eV lower. Among the states within 0.1 eV of the edge, that vertical distance falls to about 1.85 eV. The other spin's edge lies about 0.66 eV lower.", "The remaining notes are on the crystal's structure and ground state.", "The crystal's relaxation moved far from the starting structure.", "The crystal's relaxation began in space group R-3 with 10 atoms in the primitive cell, and didn't keep that symmetry."], "on_the_method": {"known_error": "We have no test on magnets or on bands as narrow as its electrons' and holes', whose masses depend strongly on the functional and the U, and whose real carriers often hop as small polarons."}}, "run_times": {"this_property": ["r²SCAN+U single point with band energies, 5 runs (10 atoms, 392 k-points, spin-polarised): from 28 s (bands at 1 k-point) to 80 s (bands at 320 k-points) on 16 vCPUs, summing to 4.3 min.", "BoltzTraP2, band interpolation and Boltzmann transport (10 atoms, 8 bands, 481 irreducible k-points): 9 s on 4 vCPUs (AMD EPYC).", "Together these used 69 vCPU-minutes."]}}